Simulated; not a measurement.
{"step": "CN* → C* + N*", "face": "Mo(321)", "about": "Part of a network of reactions for the thermal atomic layer deposition of Mo on itself. The slab was cut from the crystal at rev-vdW-DF2's lattice (a = 3.149 Å), and is 8.2 Å thick, with its lowest 45% of atoms held. It has narrow (110) terraces, between close-packed steps. In rev-vdW-DF2's tests of this slab with Cl, CO and an adatom, a finer k-mesh than the energies' moved an energy of adsorption by up to 0.02 eV (0.9%), a wider cell (where the site was the same) by 0.010 eV (0.5%), and more held layers by 0.007 eV (0.4%), where the percentages are of those energies' mean size.", "method": "Plane-wave PAW DFT in our DFT code. rev-vdW-DF2 made the structures and vibrations, from starts that learned potentials proposed, and r²SCAN+rVV10, optB88-vdW and RPBE are single points on those structures. optB88-vdW is close kin to rev-vdW-DF2, so their agreement shows little, and RPBE has no dispersion, so it binds large fragments too weakly. A star marks what is adsorbed. Each fragment is alone in its cell on a clean face, where a film that grows is crowded and rough. Energies are electronic, with no zero-point energy unless they say so. The slab is Mo66, with its lowest 30 atoms held, in a cell of 1.11 nm² by 22.5 Å, with a dipole correction. Its k-mesh is 2×2 shifted for structures and 3×3 for energies, which are extrapolated from a Gaussian smearing of 0.2 eV. Each energy had a search for lower electronic states. rev-vdW-DF2's also tested for a magnet, and the other methods have spin only where it found one. Wavenumbers are with the slab held still, so by the reduced mass the stretch of a bond to one of its atoms is too low, by up to about half where that atom is much the lighter. Reactants and products are each at their lowest found, and apart, from runs that aren't among those timed here. Atoms count as bonded within 1.22 times the sum of their covalent radii plus 0.1 Å, and hollows of different stacking aren't told apart.", "search": "The learned potential PET-MAD began 18 scans and 40 guesses with the bonds half made, and refined the lowest, which it also tried at 24 other places. Another learned potential climbed from 32 copies of the lowest tops. DFT tried 2 of the lowest paths, and a lower one may exist. Moves between sites and conformers are taken to be faster than the step. One calculator jumped between all these structures, which is the likely cause of any warning on its trajectory's energy.", "known_errors": ["Against 15 barriers of small molecules on Ru, Rh, Ir and NiAl, derived from measurements (three are those of functionals that match molecular beams, one of them RPBE), the mean absolute error was 0.41 eV (46% of the mean size) in rev-vdW-DF2, 0.50 (55%) in r²SCAN+rVV10, 0.35 (39%) in optB88-vdW and 0.16 (18%) in RPBE. On average rev-vdW-DF2 put the 7 from the gas 0.56 eV (77%) too low, the 5 splittings on the surface 0.29 eV (31%) too low and the 3 recombinations 0.28 eV (22%) too high. In rev-vdW-DF2, 29 differences between them of over 0.2 eV (0.87 on average) were 58% off, and 86% had the right sign. So rev-vdW-DF2 missed our pass mark (0.2 eV and 25%, with differences under 50% off and 85% right in sign). RPBE met it. Trends between faces are barely tested. No measured case had a halogen, a precursor or a large ligand, or was on Mo or a silicide.", "A random 162 steps were searched again on PET-MAD alone, about three times as hard and from another seed. In rev-vdW-DF2 its top was over 0.1 eV lower (about 14% of a typical barrier) in 24, and that much higher in 11. Only 10 of the lower ones were converged saddles that lead to the products, and those were at most 0.5 eV lower.", "As a test of the program alone, VASP made r²SCAN+rVV10 single points on the same structures for 1099 steps of smaller fragments without spin. Its barriers differed from our DFT code's by a mean 0.004 eV (0.6% of their mean size), and by at most 0.03."], "outcome": "The top is a saddle that was converged on DFT's forces, with a negative curvature along its mode. DFT relaxations from its two sides gave the structures before and after it. Those could stop at 0.05 eV/Å, so either may be a shelf and no true minimum.", "top_above_the_reactants_eV": {"rev-vdW-DF2": 1.1, "r²SCAN+rVV10": 1.22, "optB88-vdW": 1.1, "RPBE": 1.14, "range": "0.12 eV, 11% of their mean size (0.12 eV without RPBE)"}, "reaction_energy_eV": {"rev-vdW-DF2": -0.22, "r²SCAN+rVV10": -0.23, "optB88-vdW": -0.23, "RPBE": -0.24, "range": "0.02 eV, 9% of their mean size (0.01 eV without RPBE)", "signs": "agree"}, "rates": {"about": "By transition-state theory, at kT/h over the highest in free energy of the top and the two sides, with no tunnelling, diffusion or count of equivalent paths. Where two fragments meet, a constant is per site, and is to be multiplied by both coverages. The adsorbate's atoms vibrate harmonically on a rigid slab, with imaginary modes and those under 50 cm⁻¹ raised to that, which understates the entropy of what is loosely bound.", "°C": [200, 300, 400], "forward": {"rev-vdW-DF2_zero_point_change_to_the_top_eV": -0.05, "rev-vdW-DF2_prefactor_over_the_top_at_300_°C_per_s": "4.3e+12", "log10_rate_constant_per_s": {"rev-vdW-DF2": [1.3, 3.3, 4.7], "r²SCAN+rVV10": [0.1, 2.3, 3.9], "optB88-vdW": [1.4, 3.4, 4.8], "RPBE": [1.0, 3.0, 4.5], "range": [1.3, 1.1, 0.9], "range_without_RPBE": [1.3, 1.1, 0.9]}}, "backward": {"rev-vdW-DF2_zero_point_change_to_the_top_eV": -0.02, "rev-vdW-DF2_prefactor_over_the_top_at_300_°C_per_s": "7.2e+12", "log10_rate_constant_per_s": {"rev-vdW-DF2": [-1.1, 1.4, 3.1], "r²SCAN+rVV10": [-2.4, 0.3, 2.2], "optB88-vdW": [-1.1, 1.4, 3.1], "RPBE": [-1.7, 0.9, 2.7], "range": [1.3, 1.1, 0.9], "range_without_RPBE": [1.3, 1.1, 0.9]}}}, "in_rev-vdW-DF2": {"apart": {"CN*": "C to 4 Mo; N to 3 Mo", "C*": "C to 4 Mo", "N*": "N to 3 Mo"}, "along_the_path": {"before": {"eV_against_the_top_on_the_structures_mesh": -1.14, "parting_C1–N2_Å": 1.32, "bonded": "C to 4 Mo; N to 3 Mo"}, "top": {"eV_against_the_top_on_the_structures_mesh": 0.0, "parting_C1–N2_Å": 2.05, "bonded": "C to 3 Mo; N to 3 Mo"}, "after": {"eV_against_the_top_on_the_structures_mesh": -0.17, "parting_C1–N2_Å": 2.58, "bonded": "C to 3 Mo; N to 3 Mo"}}, "at_the_top": {"bonds_to_the_slab_Å": {"C1–Mo(s)": [1.98, 2.06, 2.07], "N2–Mo(s)": [1.97, 1.97, 2.19]}, "bader_charge_e": -1.95, "bader_charges_e": {"C1": -0.87, "N2": -1.07}, "work_function_eV": {"clean": 4.45, "with_it": 4.63}, "d_band_centre_of_the_bonded_atoms_when_clean_eV": -0.19, "largest_move_of_a_slab_atom_Å": 0.17, "wavenumbers_cm-1": "318i 316 454 470 489 567", "structure_Å": "C1 0.00 0.00 0.21; N2 -1.41 -1.44 0.62; Mo(s) -1.12 -0.65 -1.40; Mo(s) -0.21 1.87 -0.64; Mo(s) 1.78 -0.14 -0.65; Mo(s) -3.30 -1.39 0.07; Mo(s) -1.07 -3.27 0.00"}}, "run_times": ["a search for a fragment's poses with the learned potential PET-MAD (68 atoms): 85 s on 16 vCPUs (AMD EPYC).", "a search for a step's saddles with the learned potential PET-MAD (68 atoms): 465 s on 16 vCPUs (AMD EPYC).", "rev-vdW-DF2 search for a saddle and its ends in our DFT code, with the learned potential PET-MAD choosing the steps (68 atoms): 590 s on 16 vCPUs (Intel Xeon).", "rev-vdW-DF2 relaxation of a slab in our DFT code (66 atoms): 29 s on 16 vCPUs (AMD EPYC).", "rev-vdW-DF2 single point on a slab in our DFT code, with a search for lower electronic states, 3 runs (66 to 68 atoms): 15 to 400 s each on 16 vCPUs (AMD EPYC).", "r²SCAN+rVV10 single point on a slab in our DFT code, with a search for lower electronic states, 2 runs (66 to 68 atoms): 109 to 609 s each on 16 vCPUs (AMD EPYC, Intel Xeon).", "optB88-vdW single point on a slab in our DFT code, with a search for lower electronic states, 2 runs (66 to 68 atoms): 31 to 57 s each on 16 vCPUs (AMD EPYC).", "RPBE single point on a slab in our DFT code, with a search for lower electronic states, 2 runs (66 to 68 atoms): 29 to 33 s each on 16 vCPUs (AMD EPYC).", "searches for saddles and their ends with a learned potential, and not DFT (68 atoms): 17 s on one shared H100.", "rev-vdW-DF2 force constants of an adsorbate by finite differences in our DFT code (68 atoms): 242 s on 16 vCPUs (Intel Xeon)."]}